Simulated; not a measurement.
{"material": "Hg₀.₃₁₂₅Mg₀.₆₈₇₅Se₀.₆₈₇₅Te₀.₃₁₂₅/In₀.₃₁₂₅Al₀.₆₈₇₅As₀.₃₁₂₅Sb₀.₆₈₇₅ on GaSb(110)", "family": "junctions between semiconductors of different families", "design": {"substrate": "GaSb", "face": "110", "first": "Hg0.3125Mg0.6875Se0.6875Te0.3125", "second": "In0.3125Al0.6875As0.3125Sb0.6875"}, "junction": "Hg₀.₃₁₂₅Mg₀.₆₈₇₅Se₀.₆₈₇₅Te₀.₃₁₂₅/In₀.₃₁₂₅Al₀.₆₈₇₅As₀.₃₁₂₅Sb₀.₆₈₇₅ on GaSb(110)", "substrate": "GaSb", "face": "110", "method": "VASP. Each layer is strained to the substrate's lattice and relaxed in r²SCAN+rVV10. Its band edges are HSE06's, plus the shift that spin–orbit coupling gives the valence edge in r²SCAN. A superlattice of the two, relaxed in r²SCAN, lines them up. An alloy's conduction edge is the centre of its lowest unfolded valley. Its valence edge comes from the centre of its cell's three top levels, split again by the standard three-band formula, with its parents' calculated splitting under this strain and the cell's own strength of spin–orbit coupling.", "check_against_measurements": {"summary": "Against 14 measured junctions between families, the barrier for holes missed by 0.38 eV on average and by up to 0.75. Ten have germanium or its tin alloy as one side, six of them from one laboratory, and all ten steps came out too large in size. Only two join a III–V to a II–VI, and both came out about 0.2 eV too small. The other two, with silicon and copper chloride, came out 0.6 eV too small, and silicon-rich layers were left out of these rules after that was seen. Ten were measured on (001), where the offset depends on the interface's make-up, and all were calculated on (110). Barriers for electrons missed by 0.34 on average, their changes were no better than predicting none, and the gaps weren't scored.", "properties": {"barrier for holes": {"bar": "missed, with values 0.38 eV off on average against a bar of 0.34, though its error in a change is 0.17 where predicting no change has 0.49", "least_change_taken_as_resolved": "0.65 eV"}}, "failed": {"barrier for electrons": "an error in a change of 0.34 eV, against a bar of 0.17 and 0.33 for predicting no change"}}, "limits": "The atoms are at rest and the interfaces abrupt. Each layer is taken as coherent and uniform, whether or not it could be grown so. This method's gaps are mostly too small, by up to about 0.3 eV in cubic III–V compounds, 0.5 in cubic II–VI ones and 0.9 in ZnO, so it can close a narrow gap that is really open. Real interfaces between families mix and dope each other, which is left out. Against the centre of the top levels in cells of 256 atoms, in r²SCAN without spin–orbit coupling, an alloy's valence edge was mostly within 0.04 eV, but up to 0.12 too low in alloys of very unlike anions, whose highest, partly localised level lay up to 0.18 above it. The small cell also mixes the valleys, so the conduction edge can lie 0.3 eV above the cell's lowest level, and is then uncertain by about 0.1.", "definition": "A barrier is the step in energy that a carrier meets in passing from the first layer into the second, as the mean of the superlattice's two interfaces. For electrons it is the second layer's conduction edge less the first's, and for holes the first layer's valence edge less the second's.", "barriers_eV": {"HSE06": {"electrons": 0.8, "holes": -1.047}, "HSE06 with spin–orbit coupling": {"electrons": 0.8, "holes": -1.07}}, "alignment_as_calculated": "of type II, with electrons in the first layer and holes in the second, whose edges lie 0.55 eV apart (within the method's error of touching)", "first_layer": {"material": "Hg0.3125Mg0.6875Se0.6875Te0.3125", "cell": "one special quasirandom structure of 32 atoms", "unstrained_a_by_Vegards_law_A": 6.153, "mean_strain_in_plane_percent": -0.72, "strain_along_growth_axis_percent": 0.56, "mean_tensile_stress_in_plane_GPa": -0.4, "mean_bond_lengths_A": {"Hg–Se": 2.692, "Hg–Te": 2.782, "Mg–Se": 2.576, "Mg–Te": 2.759}, "band_gap_eV": {"HSE06": 1.774, "HSE06 with spin–orbit coupling": 1.616}, "HSE06_valleys_above_conduction_edge_eV": {"Γ": [0.0], "L": [1.24, 1.34, 1.14, 1.47], "X": [1.65, 1.63, 1.62], "Δ": [1.78, 1.77, 1.72]}, "splitting_of_top_two_valence_bands_from_its_parents_under_this_strain_eV": 0.044, "small_cells_own_highest_level_above_the_valence_edge_eV": 0.09, "structure_before_relaxing": {"cell_A": [[8.639, 0.0, 0.0], [0.0, 12.218, 0.0], [0.0, 0.0, 8.739]], "symbols": ["Hg", "Se", "Mg", "Se", "Hg", "Se", "Mg", "Se", "Mg", "Te", "Hg", "Se", "Mg", "Te", "Mg", "Se", "Mg", "Se", "Hg", "Se", "Mg", "Se", "Mg", "Te", "Mg", "Se", "Mg", "Te", "Mg", "Te", "Hg", "Se"], "positions_A": [[0.0, 0.0, 1.092], [0.0, 1.527, 3.277], [2.16, 3.054, 3.277], [2.16, 4.582, 1.092], [0.0, 0.0, 5.462], [0.0, 1.527, 7.647], [2.16, 3.054, 7.647], [2.16, 4.582, 5.462], [0.0, 6.109, 1.092], [0.0, 7.636, 3.277], [2.16, 9.164, 3.277], [2.16, 10.691, 1.092], [0.0, 6.109, 5.462], [0.0, 7.636, 7.647], [2.16, 9.164, 7.647], [2.16, 10.691, 5.462], [4.32, 0.0, 1.092], [4.32, 1.527, 3.277], [6.48, 3.054, 3.277], [6.48, 4.582, 1.092], [4.32, 0.0, 5.462], [4.32, 1.527, 7.647], [6.48, 3.054, 7.647], [6.48, 4.582, 5.462], [4.32, 6.109, 1.092], [4.32, 7.636, 3.277], [6.48, 9.164, 3.277], [6.48, 10.691, 1.092], [4.32, 6.109, 5.462], [4.32, 7.636, 7.647], [6.48, 9.164, 7.647], [6.48, 10.691, 5.462]]}, "structure_after_relaxing": {"cell_A": [[8.639, 0.0, 0.0], [0.0, 12.218, 0.0], [0.0, 0.0, 8.75]], "symbols": ["Hg", "Se", "Mg", "Se", "Hg", "Se", "Mg", "Se", "Mg", "Te", "Hg", "Se", "Mg", "Te", "Mg", "Se", "Mg", "Se", "Hg", "Se", "Mg", "Se", "Mg", "Te", "Mg", "Se", "Mg", "Te", "Mg", "Te", "Hg", "Se"], "positions_A": [[0.079, 0.068, 1.073], [0.093, 1.599, 3.266], [2.189, 3.07, 3.28], [2.193, 4.479, 1.108], [0.021, 0.051, 5.445], [0.047, 1.64, 7.637], [2.194, 3.077, 7.657], [2.205, 4.452, 5.45], [0.002, 5.862, 1.088], [-0.049, 7.582, 3.261], [2.199, 9.211, 3.255], [2.272, 10.778, 1.066], [0.171, 5.975, 5.472], [0.127, 7.603, 7.68], [2.188, 9.425, 7.656], [2.254, 10.772, 5.473], [4.207, 0.205, 1.091], [4.219, 1.5, 3.298], [6.457, 2.994, 3.268], [6.449, 4.513, 1.031], [4.321, 0.092, 5.471], [4.274, 1.539, 7.64], [6.45, 2.907, 7.77], [6.452, 4.563, 5.554], [4.32, 5.975, 1.196], [4.357, 7.556, 3.248], [6.338, 9.189, 3.421], [6.407, 10.769, 1.144], [4.164, 6.092, 5.333], [4.196, 7.553, 7.662], [6.464, 9.165, 7.585], [6.413, 10.796, 5.422]]}}, "second_layer": {"material": "In0.3125Al0.6875As0.3125Sb0.6875", "cell": "one special quasirandom structure of 32 atoms", "unstrained_a_by_Vegards_law_A": 6.128, "mean_strain_in_plane_percent": -0.31, "strain_along_growth_axis_percent": -0.02, "mean_tensile_stress_in_plane_GPa": -0.3, "mean_bond_lengths_A": {"Al–As": 2.502, "Al–Sb": 2.659, "In–As": 2.668, "In–Sb": 2.779}, "band_gap_eV": {"HSE06": 1.527, "HSE06 with spin–orbit coupling": 1.346}, "HSE06_valleys_above_conduction_edge_eV": {"Γ": [0.0], "X": [0.18, 0.23, 0.1], "Δ": [0.2, 0.22, 0.12], "L": [0.13, 0.14, 0.16, 0.14]}, "splitting_of_top_two_valence_bands_from_its_parents_under_this_strain_eV": 0.026, "small_cells_own_highest_level_above_the_valence_edge_eV": 0.036, "structure_before_relaxing": {"cell_A": [[8.639, 0.0, 0.0], [0.0, 12.218, 0.0], [0.0, 0.0, 8.682]], "symbols": ["In", "Sb", "Al", "Sb", "Al", "As", "In", "Sb", "In", "Sb", "Al", "As", "In", "Sb", "In", "Sb", "Al", "Sb", "Al", "Sb", "Al", "Sb", "Al", "Sb", "Al", "Sb", "Al", "As", "Al", "As", "Al", "As"], "positions_A": [[0.0, 0.0, 1.085], [0.0, 1.527, 3.256], [2.16, 3.054, 3.256], [2.16, 4.582, 1.085], [0.0, 0.0, 5.427], [0.0, 1.527, 7.597], [2.16, 3.054, 7.597], [2.16, 4.582, 5.427], [0.0, 6.109, 1.085], [0.0, 7.636, 3.256], [2.16, 9.164, 3.256], [2.16, 10.691, 1.085], [0.0, 6.109, 5.427], [0.0, 7.636, 7.597], [2.16, 9.164, 7.597], [2.16, 10.691, 5.427], [4.32, 0.0, 1.085], [4.32, 1.527, 3.256], [6.48, 3.054, 3.256], [6.48, 4.582, 1.085], [4.32, 0.0, 5.427], [4.32, 1.527, 7.597], [6.48, 3.054, 7.597], [6.48, 4.582, 5.427], [4.32, 6.109, 1.085], [4.32, 7.636, 3.256], [6.48, 9.164, 3.256], [6.48, 10.691, 1.085], [4.32, 6.109, 5.427], [4.32, 7.636, 7.597], [6.48, 9.164, 7.597], [6.48, 10.691, 5.427]]}, "structure_after_relaxing": {"cell_A": [[8.639, 0.0, 0.0], [0.0, 12.218, 0.0], [0.0, 0.0, 8.664]], "symbols": ["In", "Sb", "Al", "Sb", "Al", "As", "In", "Sb", "In", "Sb", "Al", "As", "In", "Sb", "In", "Sb", "Al", "Sb", "Al", "Sb", "Al", "Sb", "Al", "Sb", "Al", "Sb", "Al", "As", "Al", "As", "Al", "As"], "positions_A": [[-0.049, -0.101, 1.03], [-0.022, 1.546, 3.332], [2.223, 3.017, 3.263], [2.26, 4.584, 1.121], [-0.151, -0.037, 5.5], [-0.115, 1.416, 7.506], [2.091, 2.895, 7.559], [2.267, 4.615, 5.372], [-0.041, 6.127, 1.115], [-0.02, 7.908, 3.223], [2.21, 9.304, 3.155], [2.255, 10.719, 1.138], [-0.026, 6.169, 5.377], [-0.102, 7.804, 7.599], [2.299, 9.189, 7.648], [2.154, 10.791, 5.359], [4.343, -0.178, 1.107], [4.351, 1.42, 3.232], [6.427, 3.041, 3.245], [6.39, 4.479, 1.039], [4.445, -0.094, 5.398], [4.412, 1.333, 7.605], [6.546, 2.901, 7.574], [6.386, 4.508, 5.448], [4.379, 6.207, 0.978], [4.351, 7.7, 3.245], [6.433, 9.37, 3.259], [6.36, 10.605, 1.069], [4.365, 6.233, 5.522], [4.449, 7.636, 7.588], [6.346, 9.27, 7.582], [6.456, 10.675, 5.439]]}}, "superlattice_before_relaxing": {"cell_A": [[8.639, 0.0, 0.0], [0.0, 12.218, 0.0], [0.0, 0.0, 34.829]], "symbols": ["Hg", "Se", "Mg", "Se", "Hg", "Se", "Mg", "Se", "Mg", "Te", "Hg", "Se", "Mg", "Te", "Mg", "Se", "Mg", "Se", "Hg", "Se", "Mg", "Se", "Mg", "Te", "Mg", "Se", "Mg", "Te", "Mg", "Te", "Hg", "Se", "Hg", "Se", "Mg", "Se", "Hg", "Se", "Mg", "Se", "Mg", "Te", "Hg", "Se", "Mg", "Te", "Mg", "Se", "Mg", "Se", "Hg", "Se", "Mg", "Se", "Mg", "Te", "Mg", "Se", "Mg", "Te", "Mg", "Te", "Hg", "Se", "In", "Sb", "Al", "Sb", "Al", "As", "In", "Sb", "In", "Sb", "Al", "As", "In", "Sb", "In", "Sb", "Al", "Sb", "Al", "Sb", "Al", "Sb", "Al", "Sb", "Al", "Sb", "Al", "As", "Al", "As", "Al", "As", "In", "Sb", "Al", "Sb", "Al", "As", "In", "Sb", "In", "Sb", "Al", "As", "In", "Sb", "In", "Sb", "Al", "Sb", "Al", "Sb", "Al", "Sb", "Al", "Sb", "Al", "Sb", "Al", "As", "Al", "As", "Al", "As"], "positions_A": [[0.079, 0.068, 1.073], [0.093, 1.599, 3.266], [2.189, 3.07, 3.28], [2.193, 4.479, 1.108], [0.021, 0.051, 5.445], [0.047, 1.64, 7.637], [2.194, 3.077, 7.657], [2.205, 4.452, 5.45], [0.002, 5.862, 1.088], [8.591, 7.582, 3.261], [2.199, 9.211, 3.255], [2.272, 10.778, 1.066], [0.171, 5.975, 5.472], [0.127, 7.603, 7.68], [2.188, 9.425, 7.656], [2.254, 10.772, 5.473], [4.207, 0.205, 1.091], [4.219, 1.5, 3.298], [6.457, 2.994, 3.268], [6.449, 4.513, 1.031], [4.321, 0.092, 5.471], [4.274, 1.539, 7.64], [6.45, 2.907, 7.77], [6.452, 4.563, 5.554], [4.32, 5.975, 1.196], [4.357, 7.556, 3.248], [6.338, 9.189, 3.421], [6.407, 10.769, 1.144], [4.164, 6.092, 5.333], [4.196, 7.553, 7.662], [6.464, 9.165, 7.585], [6.413, 10.796, 5.422], [0.079, 0.068, 9.824], [0.093, 1.599, 12.016], [2.189, 3.07, 12.03], [2.193, 4.479, 9.858], [0.021, 0.051, 14.195], [0.047, 1.64, 16.387], [2.194, 3.077, 16.407], [2.205, 4.452, 14.2], [0.002, 5.862, 9.838], [8.591, 7.582, 12.012], [2.199, 9.211, 12.005], [2.272, 10.778, 9.817], [0.171, 5.975, 14.222], [0.127, 7.603, 16.43], [2.188, 9.425, 16.406], [2.254, 10.772, 14.223], [4.207, 0.205, 9.841], [4.219, 1.5, 12.048], [6.457, 2.994, 12.018], [6.449, 4.513, 9.781], [4.321, 0.092, 14.221], [4.274, 1.539, 16.39], [6.45, 2.907, 16.52], [6.452, 4.563, 14.305], [4.32, 5.975, 9.947], [4.357, 7.556, 11.998], [6.338, 9.189, 12.171], [6.407, 10.769, 9.894], [4.164, 6.092, 14.084], [4.196, 7.553, 16.412], [6.464, 9.165, 16.335], [6.413, 10.796, 14.172], [8.59, 12.117, 18.53], [8.617, 1.546, 20.833], [2.223, 3.017, 20.764], [2.26, 4.584, 18.621], [8.488, 12.181, 23.001], [8.524, 1.416, 25.007], [2.091, 2.895, 25.06], [2.267, 4.615, 22.872], [8.599, 6.127, 18.616], [8.619, 7.908, 20.723], [2.21, 9.304, 20.655], [2.255, 10.719, 18.638], [8.613, 6.169, 22.878], [8.537, 7.804, 25.099], [2.299, 9.189, 25.149], [2.154, 10.791, 22.86], [4.343, 12.04, 18.608], [4.351, 1.42, 20.733], [6.427, 3.041, 20.745], [6.39, 4.479, 18.539], [4.445, 12.124, 22.899], [4.412, 1.333, 25.105], [6.546, 2.901, 25.074], [6.386, 4.508, 22.948], [4.379, 6.207, 18.479], [4.351, 7.7, 20.746], [6.433, 9.37, 20.759], [6.36, 10.605, 18.569], [4.365, 6.233, 23.022], [4.449, 7.636, 25.088], [6.346, 9.27, 25.082], [6.456, 10.675, 22.939], [8.59, 12.117, 27.194], [8.617, 1.546, 29.497], [2.223, 3.017, 29.428], [2.26, 4.584, 27.285], [8.488, 12.181, 31.665], [8.524, 1.416, 33.671], [2.091, 2.895, 33.724], [2.267, 4.615, 31.536], [8.599, 6.127, 27.28], [8.619, 7.908, 29.388], [2.21, 9.304, 29.32], [2.255, 10.719, 27.302], [8.613, 6.169, 31.542], [8.537, 7.804, 33.763], [2.299, 9.189, 33.813], [2.154, 10.791, 31.524], [4.343, 12.04, 27.272], [4.351, 1.42, 29.397], [6.427, 3.041, 29.409], [6.39, 4.479, 27.204], [4.445, 12.124, 31.563], [4.412, 1.333, 33.769], [6.546, 2.901, 33.738], [6.386, 4.508, 31.612], [4.379, 6.207, 27.143], [4.351, 7.7, 29.41], [6.433, 9.37, 29.423], [6.36, 10.605, 27.234], [4.365, 6.233, 31.687], [4.449, 7.636, 33.753], [6.346, 9.27, 33.746], [6.456, 10.675, 31.604]]}, "superlattice_after_relaxing": {"cell_A": [[8.639, 0.0, 0.0], [0.0, 12.218, 0.0], [0.0, 0.0, 34.829]], "symbols": ["Hg", "Se", "Mg", "Se", "Hg", "Se", "Mg", "Se", "Mg", "Te", "Hg", "Se", "Mg", "Te", "Mg", "Se", "Mg", "Se", "Hg", "Se", "Mg", "Se", "Mg", "Te", "Mg", "Se", "Mg", "Te", "Mg", "Te", "Hg", "Se", "Hg", "Se", "Mg", "Se", "Hg", "Se", "Mg", "Se", "Mg", "Te", "Hg", "Se", "Mg", "Te", "Mg", "Se", "Mg", "Se", "Hg", "Se", "Mg", "Se", "Mg", "Te", "Mg", "Se", "Mg", "Te", "Mg", "Te", "Hg", "Se", "In", "Sb", "Al", "Sb", "Al", "As", "In", "Sb", "In", "Sb", "Al", "As", "In", "Sb", "In", "Sb", "Al", "Sb", "Al", "Sb", "Al", "Sb", "Al", "Sb", "Al", "Sb", "Al", "As", "Al", "As", "Al", "As", "In", "Sb", "Al", "Sb", "Al", "As", "In", "Sb", "In", "Sb", "Al", "As", "In", "Sb", "In", "Sb", "Al", "Sb", "Al", "Sb", "Al", "Sb", "Al", "Sb", "Al", "Sb", "Al", "As", "Al", "As", "Al", "As"], "positions_A": [[-0.006, 0.086, 0.763], [0.111, 1.41, 3.165], [2.178, 2.931, 3.253], [2.234, 4.5, 1.155], [0.023, -0.067, 5.388], [0.047, 1.484, 7.622], [2.214, 2.897, 7.642], [2.206, 4.283, 5.447], [0.018, 5.822, 1.099], [8.585, 7.405, 3.36], [2.165, 9.067, 3.264], [2.167, 10.662, 1.121], [0.164, 5.784, 5.537], [0.11, 7.465, 7.692], [2.171, 9.278, 7.644], [2.25, 10.639, 5.487], [4.203, -0.066, 1.308], [4.219, 1.378, 3.389], [6.501, 2.807, 3.228], [6.466, 4.437, 0.99], [4.324, -0.061, 5.522], [4.289, 1.37, 7.68], [6.453, 2.747, 7.75], [6.438, 4.392, 5.52], [4.365, 6.066, 0.976], [4.345, 7.414, 3.198], [6.343, 9.005, 3.409], [6.42, 10.539, 1.075], [4.161, 5.933, 5.275], [4.172, 7.393, 7.619], [6.433, 9.016, 7.551], [6.411, 10.65, 5.383], [0.045, -0.106, 9.797], [0.084, 1.449, 11.994], [2.185, 2.91, 11.988], [2.203, 4.321, 9.826], [-0.021, -0.185, 14.105], [0.044, 1.383, 16.384], [2.197, 2.836, 16.303], [2.209, 4.298, 14.166], [0.019, 5.699, 9.808], [8.584, 7.372, 12.003], [2.187, 9.006, 11.968], [2.26, 10.615, 9.811], [0.147, 5.795, 14.238], [0.026, 7.702, 16.222], [2.186, 9.387, 16.391], [2.266, 10.625, 14.15], [4.206, 0.027, 9.864], [4.228, 1.368, 12.041], [6.465, 2.887, 11.952], [6.445, 4.386, 9.728], [4.348, -0.11, 14.145], [4.297, 1.249, 16.416], [6.465, 2.681, 16.492], [6.442, 4.36, 14.304], [4.311, 5.844, 9.926], [4.36, 7.363, 12.027], [6.344, 8.993, 12.21], [6.39, 10.571, 9.915], [4.184, 5.938, 14.149], [4.262, 7.561, 16.419], [6.439, 9.384, 16.761], [6.39, 10.587, 14.217], [8.722, 12.247, 18.706], [8.62, 1.745, 20.923], [2.219, 3.192, 20.784], [2.253, 4.539, 18.52], [8.489, 12.329, 23.039], [8.527, 1.584, 25.025], [2.091, 3.07, 25.059], [2.265, 4.804, 22.878], [8.649, 6.169, 18.591], [8.62, 8.065, 20.621], [2.22, 9.466, 20.638], [2.286, 10.793, 18.565], [8.602, 6.353, 22.821], [8.535, 7.937, 25.091], [2.292, 9.334, 25.157], [2.151, 10.934, 22.86], [4.27, 12.238, 18.561], [4.342, 1.593, 20.712], [6.423, 3.227, 20.758], [6.387, 4.58, 18.521], [4.445, 12.271, 22.88], [4.41, 1.496, 25.088], [6.548, 3.065, 25.099], [6.387, 4.672, 22.975], [4.31, 6.175, 18.681], [4.347, 7.856, 20.792], [6.429, 9.536, 20.823], [6.379, 10.957, 18.778], [4.371, 6.4, 23.062], [4.451, 7.794, 25.118], [6.352, 9.419, 25.116], [6.459, 10.823, 22.992], [8.601, 12.279, 27.199], [8.623, 1.696, 29.495], [2.237, 3.149, 29.454], [2.268, 4.728, 27.312], [8.496, 12.349, 31.666], [8.53, 1.691, 33.599], [2.172, 3.044, 33.686], [2.271, 4.796, 31.529], [8.605, 6.274, 27.297], [8.626, 8.074, 29.401], [2.212, 9.485, 29.335], [2.259, 10.878, 27.303], [8.613, 6.345, 31.571], [8.523, 7.737, 33.944], [2.257, 9.155, 33.723], [2.155, 10.947, 31.573], [4.344, 12.203, 27.265], [4.355, 1.539, 29.426], [6.423, 3.173, 29.443], [6.388, 4.628, 27.243], [4.456, 12.289, 31.638], [4.448, 1.475, 33.867], [6.507, 3.104, 33.776], [6.388, 4.676, 31.621], [4.378, 6.362, 27.159], [4.353, 7.879, 29.392], [6.44, 9.54, 29.407], [6.367, 10.777, 27.233], [4.371, 6.401, 31.643], [4.454, 7.699, 33.721], [6.379, 9.235, 33.569], [6.475, 10.826, 31.591]]}, "run_times": ["r²SCAN+rVV10 relaxation of a strained layer in VASP, 2 runs (32 atoms): 2,000 to 3,202 s each on 16 vCPUs (AMD EPYC).", "r²SCAN and HSE06 levels of a strained layer in VASP, 2 runs (32 atoms): 1,187 to 2,002 s each on 16 vCPUs (AMD EPYC).", "r²SCAN levels of a strained layer, without and with spin–orbit coupling, in VASP, 2 runs (32 atoms): 509 to 798 s each on 16 vCPUs (AMD EPYC, Intel Xeon).", "r²SCAN relaxation of the superlattice in VASP (128 atoms): 3,375 s on 60 vCPUs (AMD EPYC)."]}